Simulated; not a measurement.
{"subject": "Segregation of P to the coincidence interface of Mo(110) with two sheets of graphene", "series": ["Guests at the coincidence interface of Mo(110) with two sheets of graphene, in which the guest changes", "P at the interfaces of Mo (bcc), in which the other material or the faces that meet changes"], "method": "Plane-wave PAW r²SCAN+rVV10, at a cutoff of 450 eV, with no spin–orbit coupling, zero-point energy or entropy. The periodic cell has 184 sites and one guest for every 1.12 nm² of the interface, 10.4 Å from its images. Its size is fixed, and its second interface, whose atoms are held, is 13.3 Å away across the Mo. The learned potential PET-MAD proposed forms at the interface from 152 starts. r²SCAN+rVV10 relaxed 8 of those forms, mostly the likeliest to be lowest. The perfect crystal, in a cell of 128 sites, was searched likewise. The starts had the guest both on sites and in holes, and an atom that it replaces goes to the perfect crystal. A guest beside a vacancy wasn't tried, and a large one may lie lower there. Nor was it tried on the sites of the C or inside that, where it may lie lower. Relaxations ran to 0.015 eV/Å, looser than the program's default, on 4 k-points with a Gaussian smearing of 0.25 eV. Each energy is a single point on 28 k-points, at a smearing of 0.15 eV, with a search for lower electronic states, extrapolated to no smearing. In those the program solves a few k-points and interpolates to the rest, which isn't its default, and the search's trials take a coarser mesh. The other cells' meshes are about as dense. The other methods are such single points on r²SCAN+rVV10's lowest structures, scaled to their own volume of Mo: rev-vdW-DF2 (390 eV, lengths × 1.0015) and RPBE+D4 (390 eV, lengths × 0.9959). Neighbours are an element's atoms up to 1.25 times as far as its nearest. A segregation energy is a form's energy less that of the guest's lowest form in the perfect crystal, so a negative one means that the interface binds it. Whether the guest would dissolve or precipitate isn't tested.", "known_errors": "In our tests on 6 cases at interfaces, twice the area moved the lowest segregation energy by 0.04 eV on average (8% of the mean size, and at most 0.11 eV), and the change in the work of separation by 0.07 eV on average (8% of the mean size, and at most 0.18 eV). Harder searches on other potentials found a form over 0.05 eV lower, in the bulk or at the interface, in none of 20 random cases, and on the faces in 4 of 20. None of those tests had a compound wire or SiO2. ", "lab_check": "Too few measurements could be compared to pass or fail our segregation energies at interfaces. Against the only one, a loosely measured enthalpy at Al's interface with Al₂O₃, r²SCAN bound the guest too weakly, by 57% of the measured size.", "clean_interface": {"method": "r²SCAN+rVV10", "surface_cells_of_wire_and_partner": [16, 22], "angle_between_their_shortest_lattice_vectors_deg": 6.2, "wire_strain_percent": 0, "partner_principal_strains_percent": [-0.1, -2.6], "wire_thickness_A": 13.3, "partner_thickness_A": 5.9, "wire_atoms_in_a_full_layer": 16, "wire_atoms_added_at_the_interface": 0, "wires_outer_layers": [{"atoms": 16, "spacing_from_the_partners_first_layer_A": 2.43}], "pairs_across_the_interface": {"Mo-C": {"shortest_A": 2.25, "within_2.76_A": {"pairs_per_nm2": 33.1, "mean_A": 2.51}}}, "work_of_separation_J_m2": 0.99, "work_of_parting_one_layer_within_the_wire_J_m2": 6.68, "found_by": "learned potentials' searches over translations and the number of the wire's atoms, with the lowest forms relaxed in r²SCAN+rVV10. The orientation and termination were chosen, and the interface was kept sharp."}, "doubts": ["Some of these results are doubtful; see the notes after them."], "in_the_perfect_crystal": [{"form": "in place of Mo", "r²SCAN+rVV10": {"site_without_the_guest": {"neighbours": "14 Mo at a mean 2.90 Å", "Voronoi_volume_A3": 15.5}, "guest_to_neighbours_A": {"Mo": [2.71, 2.71, 2.71, 2.71, 2.71, 2.71, 2.71, 2.71, 3.13, 3.13, 3.13, 3.13, 3.13, 3.13]}, "guest_Voronoi_volume_A3": 15.4, "largest_move_of_the_host_A": 0.01, "guest_Bader_charge_e": -1.03, "guest_Hirshfeld_moment_muB": 0.0}, "rev-vdW-DF2": {"guest_Hirshfeld_moment_muB": 0.0}, "RPBE+D4": {"guest_Hirshfeld_moment_muB": 0.0}}], "at_the_interface": [{"form": "in place of Mo, 1.2 Å from the plane (the roomiest site)", "such_places_per_nm2": 0.89, "r²SCAN+rVV10": {"site_without_the_guest": {"neighbours": "10 Mo at a mean 2.86 Å and 10 C at a mean 3.43 Å", "Voronoi_volume_A3": 16.6}, "guest_to_neighbours_A": {"Mo": [2.54, 2.55, 2.68, 2.68, 2.69, 2.69, 2.94, 2.96, 3.15, 3.18], "C": [3.33, 3.33, 3.37, 3.38, 3.51, 3.52, 3.81, 3.84, 3.86, 3.88, 4.13]}, "guest_Voronoi_volume_A3": 16.4, "largest_move_of_the_host_A": 0.08, "guest_Bader_charge_e": -0.99, "guest_Hirshfeld_moment_muB": 0.0, "segregation_energy_eV": -1.96}, "rev-vdW-DF2": {"guest_Hirshfeld_moment_muB": 0.0}, "RPBE+D4": {"guest_Hirshfeld_moment_muB": 0.0}}, {"form": "in place of Mo, 1.2 Å from the plane", "such_places_per_nm2": 0.89, "r²SCAN+rVV10": {"site_without_the_guest": {"neighbours": "10 Mo at a mean 2.86 Å and 9 C at a mean 3.31 Å", "Voronoi_volume_A3": 16.4}, "guest_to_neighbours_A": {"Mo": [2.53, 2.55, 2.67, 2.68, 2.7, 2.71, 2.94, 2.96, 3.14, 3.16], "C": [3.29, 3.29, 3.34, 3.42, 3.47, 3.58, 3.73, 3.77, 3.87, 3.95, 4.06]}, "guest_Voronoi_volume_A3": 16.4, "largest_move_of_the_host_A": 0.15, "guest_Bader_charge_e": -0.99, "guest_Hirshfeld_moment_muB": 0.0, "segregation_energy_eV": -1.94}}, {"form": "in place of Mo, 1.2 Å from the plane", "such_places_per_nm2": 0.89, "r²SCAN+rVV10": {"site_without_the_guest": {"neighbours": "5 C at a mean 2.86 Å and 10 Mo at a mean 2.89 Å", "Voronoi_volume_A3": 15.6}, "guest_to_neighbours_A": {"Mo": [2.51, 2.53, 2.67, 2.68, 2.7, 2.71, 2.92, 2.97, 3.13], "C": [3.16, 3.26, 3.27, 3.41, 3.53, 3.57, 3.61, 3.72, 3.83]}, "guest_Voronoi_volume_A3": 16.1, "largest_move_of_the_host_A": 0.33, "guest_Bader_charge_e": -0.99, "guest_Hirshfeld_moment_muB": 0.0, "segregation_energy_eV": -1.82}}, {"form": "in place of Mo, 1.3 Å from the plane (the tightest site)", "such_places_per_nm2": 0.89, "r²SCAN+rVV10": {"site_without_the_guest": {"neighbours": "3 C at a mean 2.43 Å and 10 Mo at a mean 2.87 Å", "Voronoi_volume_A3": 14.2}, "guest_off_that_site_A": 0.37, "guest_to_neighbours_A": {"Mo": [2.42, 2.43, 2.6, 2.63, 2.64, 2.64, 2.86, 2.87], "C": [2.83, 2.86, 3.19, 3.26, 3.26, 3.29]}, "guest_Voronoi_volume_A3": 14.2, "largest_move_of_the_host_A": 0.39, "guest_Bader_charge_e": -0.95, "guest_Hirshfeld_moment_muB": 0.0, "segregation_energy_eV": -1.13}}], "lowest_form": {"segregation_energy_eV": {"r²SCAN+rVV10": -1.96, "rev-vdW-DF2": -1.75, "RPBE+D4": -1.65}, "agreement": "The methods agree on the sign. In r²SCAN+rVV10, rev-vdW-DF2 and RPBE+D4 the interface binds the guest. They span 0.31 eV, or 16% of the largest."}, "cohesion": {"method": "The cell is parted between its two materials by 13 Å of vacuum, with a dipole correction, and relaxed. The change in the work of separation is the guest's energy on the faces less that in its lowest form at the interface (Rice and Wang's measure), so a positive one strengthens it and a negative one embrittles it. This is ideal brittle parting, with no plasticity, and it matters only as far as the guest gathers there. r²SCAN+rVV10 relaxed 7 of the potential's forms on the faces. The two materials stay joined at the cell's second interface.", "lab_check": "This sort missed its lab check, of the sign of a guest's effect on adhesion. With the guest in the lowest form that counted on either face, r²SCAN (in some cases r²SCAN+rVV10) had the right sign in 12 of 13 cases where it lowers a measured adhesion, and in 6 of 11 where it raises one (3 of 11 before we found values on oxides' faces unsound, and stopped counting them). With the guest kept on the wire's face those were 9 of 13 and 9 of 11. Most of the measurements are loose, and a bare face can be far more reactive than a real one.", "doubts": ["Some of these results are doubtful; see the notes after them."], "with_the_guest_on_the_face_of_the_wire": {"form": "added, 1.7 Å beyond the outermost plane of the face of Mo", "r²SCAN+rVV10": {"guest_to_neighbours_A": {"Mo": [2.37, 2.37, 2.73, 2.73]}, "largest_move_of_the_host_A": 0.3, "guest_Bader_charge_e": -0.83, "guest_Hirshfeld_moment_muB": 0.0, "change_in_work_function_eV": 0.13, "segregation_energy_eV": -2.49}, "rev-vdW-DF2": {"guest_Hirshfeld_moment_muB": 0.0}, "RPBE+D4": {"guest_Hirshfeld_moment_muB": 0.0}, "change_in_work_of_separation_eV_per_guest": {"r²SCAN+rVV10": -0.53, "rev-vdW-DF2": -0.47, "RPBE+D4": -0.14}, "at_this_coverage": {"r²SCAN+rVV10": {"J_m2": -0.08, "percent_of_the_clean_work": -7.7}}, "agreement": "The methods agree on the sign. In r²SCAN+rVV10, rev-vdW-DF2 and RPBE+D4 it lowers the work of separation of the interface. They span 0.39 eV, or 74% of the largest."}, "with_the_guest_on_the_face_of_the_other_material": {"form": "added, 3.0 Å beyond the outermost plane of the face of C", "r²SCAN+rVV10": {"guest_to_neighbours_A": {"C": [3.44, 3.51, 3.64, 3.87, 3.88, 3.89, 3.94, 4.04, 4.27, 4.28, 4.28]}, "largest_move_of_the_host_A": 1.25, "guest_Bader_charge_e": 0.01, "guest_Hirshfeld_moment_muB": 2.88, "change_in_work_function_eV": 0.07, "segregation_energy_eV": 3.36}, "rev-vdW-DF2": {"guest_Hirshfeld_moment_muB": 2.84}, "RPBE+D4": {"guest_Hirshfeld_moment_muB": 2.85}, "change_in_work_of_separation_eV_per_guest": {"r²SCAN+rVV10": 5.32, "rev-vdW-DF2": 5.24, "RPBE+D4": 5.9}, "at_this_coverage": {"r²SCAN+rVV10": {"J_m2": 0.76, "percent_of_the_clean_work": 77.0}}, "agreement": "The methods agree on the sign. In r²SCAN+rVV10, rev-vdW-DF2 and RPBE+D4 it raises the work of this parting, which isn't the easiest. They span 0.66 eV, or 11% of the largest."}, "notes_on_the_results": {"doubts": ["The host's moves on the faces count from a stored cell, which moves by up to 0.4 Å with no guest.", "In RPBE+D4, on the faces, the program questioned a state or an energy (dispersion_reference_change)."]}}, "structure": {"about": "The lowest form at the interface, relaxed in r²SCAN+rVV10, in Å, from the guest outwards. The interface is normal to z.", "cell": [[1.815, 10.267, 0.0], [-9.982, 5.133, 0.0], [1.536, -0.864, 19.158]], "atoms": "P 0.00 0.00 0.00; Mo -0.90 -1.28 -2.00; Mo 0.91 1.30 -2.00; Mo -0.88 2.53 0.12; Mo 2.68 0.03 0.18; Mo -2.68 -0.01 0.15; Mo 0.87 -2.54 0.18; Mo 1.79 -1.27 -1.96; Mo -1.79 1.30 -1.97; Mo -1.83 -2.55 0.21; Mo 1.82 2.59 0.22; C -0.49 -1.17 3.08; C -1.46 -0.16 2.99; C 0.89 -0.87 3.13; C 1.28 0.46 3.09; C 0.31 1.46 3.17; C -1.08 1.16 3.14; C -2.79 -0.45 2.55; C -0.88 -2.48 2.80; C 2.63 0.75 2.72; C 1.84 -1.87 2.86; C 0.69 2.78 2.97; C -2.04 2.17 2.94; Mo 0.00 0.01 -4.21; Mo 0.00 -3.83 -1.95; Mo 3.62 1.28 -1.99; Mo -0.01 3.86 -1.95; Mo -3.62 -1.26 -2.01; C -3.20 -1.80 2.38; C -2.23 -2.80 2.55; Mo 3.61 -2.53 0.19; Mo -3.59 2.56 0.20; C 1.44 -3.19 2.70; C 3.21 -1.57 2.61; C 3.61 -0.24 2.56; C 0.08 -3.49 2.73; C 3.02 2.09 2.51; C 2.04 3.08 2.62; C -3.78 0.54 2.43; C -3.39 1.87 2.61; C -0.27 3.79 2.97; C -1.64 3.49 2.94; Mo 0.90 -2.56 -4.21; Mo 2.72 0.01 -4.21; Mo -0.91 2.58 -4.21; Mo -2.73 0.01 -4.21; Mo -2.72 -3.85 -1.96; Mo 2.70 3.86 -1.98; Mo 2.71 -3.84 -2.00; Mo 4.54 -1.27 -1.98; Mo -4.53 1.31 -1.99; Mo -2.73 3.87 -1.98; Mo 4.54 2.55 0.14; Mo -0.90 -5.12 0.26; Mo -4.56 -2.51 0.13; Mo -1.81 -2.56 -4.21; Mo 1.81 2.58 -4.21; C 2.40 -4.19 2.43; Mo 5.44 -0.01 0.15; Mo 1.82 -5.17 0.16; C 4.20 -2.57 2.44; C -0.33 -4.83 2.60; Mo -1.79 5.19 0.21; C -2.64 -4.14 2.56; C 4.41 2.40 2.37; C 5.00 0.06 2.41; C -4.59 -2.11 2.36; C -5.18 0.23 2.34; C 0.13 5.10 2.70; C -4.38 2.86 2.48; C -2.59 4.49 2.64; C 3.80 -3.90 2.32; C 5.41 1.40 2.28; Mo 3.62 -2.55 -4.20; Mo -3.63 2.58 -4.20; C -0.47 0.18 6.16; C -3.98 4.20 2.47; C 0.53 -0.82 6.24; C 2.01 -5.52 2.42; C -1.86 -0.13 6.09; C 0.63 -5.84 2.46; C -0.07 1.52 6.22; C 1.92 -0.52 6.15; C 0.13 -2.15 6.13; C -2.26 -1.47 5.92; C 2.32 0.81 6.11; C 1.33 1.81 6.22; Mo -0.91 -1.28 -6.43; Mo 0.91 1.29 -6.43; C -1.27 -2.45 6.04; C -2.85 0.86 5.96; C -1.06 2.52 6.11; Mo -4.53 -2.56 -4.21; Mo 4.53 2.58 -4.21; Mo 0.90 5.14 -4.20; C -2.20 5.82 2.53; Mo -1.82 1.29 -6.42; C 2.89 -1.53 5.96; Mo 1.81 -1.28 -6.44; Mo 4.54 -5.07 0.12; C -3.61 -1.76 5.55; Mo 1.80 -5.12 -4.21; Mo -1.81 5.14 -4.20; Mo -5.45 0.01 -4.22; C 1.12 -3.15 6.05; C -2.45 2.21 6.11; C 2.50 -2.86 5.86; C -4.19 0.57 5.60; C 1.73 3.15 6.12; C -4.58 -0.75 5.38; C 3.70 1.13 6.06; C -0.67 3.85 6.11; C -1.68 -3.79 6.01; C 4.26 -1.23 5.93; C 0.73 4.15 6.18; Mo 0.00 -3.84 -6.43; Mo 0.00 3.85 -6.42; Mo -3.63 -1.28 -6.43; C -4.01 -3.08 5.53; Mo 3.63 1.29 -6.44; C 2.99 -6.53 2.27; C 0.72 -4.49 6.02; C 4.67 0.12 5.94; C 4.10 2.46 5.88; C -3.41 3.22 5.96; C 3.12 3.45 6.00; C 3.45 -3.85 5.57; Mo 3.62 -6.40 -2.03; Mo -3.63 6.42 -2.02; C -0.68 -4.78 6.09; C -1.64 4.86 5.92; C -3.17 6.83 2.33; C 4.40 -6.24 2.25; Mo 4.53 -1.27 -6.44; Mo 2.72 -3.84 -6.44; Mo -2.72 -3.85 -6.43; Mo -2.74 3.86 -6.43; Mo -4.55 1.29 -6.43; Mo 2.72 3.86 -6.44; C -3.00 4.56 5.88; Mo -4.54 5.14 -4.21; C 5.22 -2.24 5.83; C 3.05 -5.18 5.51; C 4.83 -3.56 5.57; C 1.70 -5.47 5.85; C 5.44 2.76 5.51; C 6.02 0.44 5.77; Mo -0.28 0.39 8.40; C -1.24 6.19 5.81; Mo 0.00 0.00 -8.62; Mo 0.62 -2.17 8.37; Mo 2.41 0.45 8.37; Mo -3.02 0.44 8.31; Mo -2.13 -2.13 8.33; Mo -1.17 2.96 8.37; Mo -0.91 2.57 -8.61; Mo 1.53 3.01 8.38; Mo -2.75 -0.01 -8.64; Mo 0.90 -2.56 -8.66; Mo 2.72 0.00 -8.69; C 4.02 -6.18 5.34; Mo 3.34 -2.12 8.30; Mo -1.82 -2.57 -8.65; Mo 1.84 2.58 -8.66; C -3.57 6.89 5.49; Mo -3.90 2.98 8.29; Mo -1.20 -4.71 8.36; Mo 1.55 -4.73 8.31; Mo -3.66 2.57 -8.65; Mo 3.61 -2.56 -8.68; Mo 5.15 0.43 8.28; Mo 4.26 2.96 8.29; Mo 3.62 -6.41 -6.44; Mo -3.64 6.43 -6.44; Mo -4.82 -2.14 8.36; Mo -4.54 -2.58 -8.66; Mo 0.92 5.15 -8.66; Mo 4.55 2.57 -8.69; Mo -2.11 5.53 8.29; Mo -1.82 5.14 -8.63; Mo 1.81 -5.12 -8.67; Mo -5.46 -0.01 -8.66; Mo 4.26 -4.71 8.36; Mo -4.55 5.14 -8.69"}, "notes_on_the_results": {"doubts": ["In RPBE+D4, at the interface, the program questioned a state or an energy (dispersion_reference_change)."]}, "run_times": ["r²SCAN+rVV10 stresses of the perfect crystal, for its lattice, in the DFT code (1 atoms): 11 s on 16 vCPUs (AMD EPYC).", "relaxations with the learned potential PET-MAD, which propose the guest's sites, 3 runs (128 to 184 atoms): 139 to 604 s each on 16 vCPUs (AMD EPYC, Intel Xeon).", "r²SCAN+rVV10 relaxation, 19 runs (128 to 185 atoms): 210 to 1,447 s each on 8 vCPUs (AMD EPYC, Intel Xeon).", "r²SCAN+rVV10 single point, with a search for lower electronic states, in the DFT code (128 atoms): 28 s on one H200.", "r²SCAN+rVV10 single point, with a search for lower electronic states, in the DFT code, 5 runs (128 to 184 atoms): 444 to 1,108 s each on 16 vCPUs (AMD EPYC, Intel Xeon).", "rev-vdW-DF2 stresses of the perfect crystal, for its lattice, in the DFT code (1 atoms): 12 s on 16 vCPUs (AMD EPYC).", "rev-vdW-DF2 single point, with a search for lower electronic states, in the DFT code, 3 runs (128 to 184 atoms): 156 to 502 s each on 16 vCPUs (AMD EPYC, Intel Xeon).", "RPBE+D4 stresses of the perfect crystal, for its lattice, in the DFT code (1 atoms): 9 s on 16 vCPUs (AMD EPYC).", "RPBE+D4 single point, with a search for lower electronic states, in the DFT code, 3 runs (128 to 184 atoms): 226 to 358 s each on 16 vCPUs (AMD EPYC, Intel Xeon).", "r²SCAN+rVV10 single point, with a search for lower electronic states, in the DFT code, 5 runs (184 to 185 atoms): 36 to 61 s each on one H100.", "rev-vdW-DF2 single point, with a search for lower electronic states, in the DFT code, 5 runs (184 to 185 atoms): 29 to 47 s each on one H100.", "RPBE+D4 single point, with a search for lower electronic states, in the DFT code, 5 runs (184 to 185 atoms): 27 to 48 s each on one H100.", "r²SCAN+rVV10 relaxation, 11 runs (184 to 185 atoms): 18 to 93 s each on one H100.", "r²SCAN+rVV10 relaxation, 3 runs (184 to 185 atoms): 877 to 1,490 s each on 16 vCPUs (AMD EPYC, Intel Xeon)."]}